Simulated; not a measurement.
{"formula": "C22H16N2O", "space_group": "P1", "property": "band gap", "method": {"name": "HSE06, without phonons or spin–orbit coupling, but for the values that name the coupling", "program": "dft", "known_error": ""}, "structure": {"cell": {"a": 5.17, "b": 9.035, "c": 9.251, "alpha": 115.36, "beta": 93.24, "gamma": 98.04}, "sites": [["C", "1a", 0, 0, 0], ["C", "1a", 0.0088, 0.902, 0.8344], ["C", "1a", 0.0717, 0.3999, 0.5934], ["C", "1a", 0.1092, 0.3042, 0.6754], ["C", "1a", 0.2005, 0.1372, 0.0861], ["C", "1a", 0.2211, 0.9389, 0.7621], ["C", "1a", 0.2087, 0.7438, 0.2836], ["C", "1a", 0.3038, 0.9141, 0.3469], ["C", "1a", 0.3537, 0.6424, 0.3188], ["C", "1a", 0.4104, 0.1759, 0.0134], ["C", "1a", 0.4204, 0.0748, 0.8518], ["C", "1a", 0.5433, 0.983, 0.4466], ["C", "1a", 0.5909, 0.7119, 0.4228], ["C", "1a", 0.634, 0.8016, 0.0012], ["C", "1a", 0.6526, 0.6883, 0.8302], ["C", "1a", 0.6849, 0.883, 0.4865], ["C", "1a", 0.7339, 0.5937, 0.453], ["C", "1a", 0.7929, 0.9496, 0.0778], ["C", "1a", 0.8042, 0.5472, 0.7975], ["C", "1a", 0.8373, 0.45, 0.8761], ["C", "1a", 0.9206, 0.5219, 0.6586], ["C", "1a", 0.9943, 0.3287, 0.8145], ["H", "1a", 0.029, 0.2535, 0.8761], ["H", "1a", 0.0222, 0.6904, 0.2059], ["H", "1a", 0.161, 0.3822, 0.4854], ["H", "1a", 0.192, 0.2125, 0.2134], ["H", "1a", 0.2315, 0.2099, 0.631], ["H", "1a", 0.2335, 0.8602, 0.6366], ["H", "1a", 0.1914, 0.9921, 0.317], ["H", "1a", 0.2822, 0.5093, 0.2678], ["H", "1a", 0.453, 0.6339, 0.7649], ["H", "1a", 0.5657, 0.2809, 0.0848], ["H", "1a", 0.4841, 0.7591, 0.059], ["H", "1a", 0.5853, 0.0999, 0.7935], ["H", "1a", 0.6206, 0.1154, 0.4949], ["H", "1a", 0.7443, 0.4675, 0.9831], ["H", "1a", 0.7743, 0.0337, 0.2011], ["H", "1a", 0.8697, 0.9385, 0.5655], ["O", "1a", 0.7423, 0.4556, 0.3462], ["N", "1a", 0.7893, 0.775, 0.743], ["N", "1a", 0.8611, 0.6428, 0.6067]], "relaxed_in": "r²SCAN+rVV10", "starting_structure": "a measured one from the Crystallography Open Database"}, "values": {"band_gap_eV": 3.48, "gap_type": "direct", "valence_top_at": "Γ", "conduction_bottom_at": "Γ", "least_direct_gap_eV": 3.48, "band_gap_with_spin_orbit_eV": 3.48}, "ground_state": {"method": "r²SCAN+rVV10", "program": "dft", "energy_above_hull_meV_per_atom": 227, "band_gap_eV": 2.71, "magnetic_order": "none"}, "notes_on_the_results": {"notes": ["Spin–orbit coupling doesn't change the gap in r²SCAN on this structure, and so is taken not to change HSE06's.", "The remaining notes are on the crystal's structure and ground state.", "Its volume ends 6% smaller than in the measured structure from which it began. The calculation leaves out thermal and zero-point expansion."]}, "run_times": {"this_property": ["HSE06 single point with band energies (41 atoms, 45 k-points, bands at 7 k-points): 30 s on 32 vCPUs (AMD EPYC).", "r²SCAN single point, 2 runs (41 atoms): 9 s (36 k-points) and 12 s (112 k-points) on 16 vCPUs (AMD EPYC).", "r²SCAN single point with band energies, 2 runs (41 atoms, 36 k-points): 10 s (bands at 7 k-points) and 22 s (bands at 112 k-points) on 16 vCPUs (AMD EPYC).", "r²SCAN+SOC single point with band energies (41 atoms, 36 k-points, with a search for the band edges over many further k-points): 83 s on 16 vCPUs (AMD EPYC).", "Together these used 52 vCPU-minutes.", "Of these, the runs added for a study of the band edges with spin–orbit coupling (methods run: r²SCAN, r²SCAN+SOC) used 36 vCPU-minutes.", "A calculation may also rest on runs that weren't added for it."]}}